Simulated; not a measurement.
{"fragment": "Si2H6", "formula": "Si2H6", "covered_by": "Me-amd*, 3 in the cell, or 1.9 a nm²", "abbreviations": {"Me-amd": "N,N'-dimethylacetamidinate, C4H9N2"}, "face": "NiSi(111)", "about": "Part of a network of reactions for the thermal atomic layer deposition of NiSi on itself. The slab was cut from the crystal at rev-vdW-DF2's lattice (a = 5.156, b = 3.364, c = 5.600 Å), and is 8.2 Å thick, with its lowest 57% of atoms held and Ni and Si outermost. In rev-vdW-DF2 it had the lowest surface energy, by only 1 to 3%, of 39 endings of 9 low-index faces that aren't polar, each in its smallest cell, at chemical potentials midway between those of the film's equilibria with its two neighbouring solids. In rev-vdW-DF2's tests of this slab with Cl, CO and an adatom, a finer k-mesh than the energies' moved an energy of adsorption by up to 0.01 eV (0.8%), a wider cell (where the site was the same) by 0.009 eV (0.7%), and more held layers by 0.03 eV (2.3%), where the percentages are of those energies' mean size.", "method": "Plane-wave PAW DFT in our DFT code. rev-vdW-DF2 made the structures and vibrations, from starts that learned potentials proposed, and r²SCAN+rVV10, optB88-vdW and RPBE are single points on those structures. optB88-vdW is close kin to rev-vdW-DF2, so their agreement shows little. RPBE has no dispersion, so it binds large fragments too weakly, to the slab and to each other. A star marks what is adsorbed. Energies are electronic, with no zero-point energy unless they say so. PET-MAD ran with D3 dispersion. The slab is Ni56Si64, with its lowest 68 atoms held, in a cell of 1.54 nm² by 30 Å, with a dipole correction. Its k-mesh is 2×2 shifted for structures and 3×3 shifted for energies, which are extrapolated from a Gaussian smearing of 0.2 eV. Each energy had a search for lower electronic states. rev-vdW-DF2's also tested for a magnet, and the other methods have spin only where it found one. In a bond or a structure the slab's atoms are marked (s) and the layer's (l), and z is from the slab's highest atom under the layer alone. Atoms count as bonded within 1.22 times the sum of their covalent radii plus 0.1 Å, and hollows of different stacking aren't told apart. Wavenumbers are with the slab held still, so by the reduced mass the stretch of a bond to one of its atoms is too low, by up to about half where that atom is much the lighter. The layer is held still too, so the stretch of a heavy atom's bond to one of its light atoms can be several times too low. The layer's copies are spectators, and whatever the equation names is added to them. Every structure has that same count, which stay whole on the slab but are arranged anew, and its energy is taken against the layer alone, as its own search arranged it, which needn't be the lowest way. What is added can squeeze the spectators into the rest of a small cell, which can cost more than on a wide face at this coverage. Only a metal atom that is added, bare or in a complex, may bond to spectators, and not if one of its ligands is their like. Any other bond to one counts as another species, and so as another step. Whether such a layer would form, or last at a process's temperature, isn't tested here.", "the_layer_alone_in_rev-vdW-DF2": {"copies_by_their_bonds": {"C to 1 Si; N to 1 Si (×2)": 2, "N to 1 Si (×2)": 1}}, "known_errors": ["Against 9 binding energies of H, O and small molecules on Ru, Rh and Ir, derived from measurements, the mean absolute error was 0.33 eV (29% of the mean size) in rev-vdW-DF2, 0.49 (43%) in r²SCAN+rVV10, 0.33 (29%) in optB88-vdW and 0.29 (25%) in RPBE. In rev-vdW-DF2, all of them were too strong. RPBE's error is mostly that of NH₃ and two alkanes, which it binds too weakly or not at all. In rev-vdW-DF2, 7 differences between them of over 0.2 eV (0.61 on average) were 25% off, and 100% had the right sign. So rev-vdW-DF2 missed our pass mark (0.2 eV and 25%, with differences under 50% off and 85% right in sign). Trends between faces are barely tested. No measured case had a halogen, a precursor or a large ligand, or was on Mo or a compound.", "That check is of clean faces. Among spectators only two values were checked, water's binding among O on Ru and CO's barrier to burning among O on Rh (with 0.44 of a layer, against the measured 0.5), and the mean absolute error was 0.18 eV (20% of the mean size) in rev-vdW-DF2, 0.33 (37%) in r²SCAN+rVV10, 0.18 (21%) in optB88-vdW and 0.27 (30%) in RPBE. These are too few for a pass.", "A lower arrangement may exist. A fragment that is no step's reactant has seldom had such a start.", "Of 161 random states and tops on covered faces, a search twice as long from another seed found one lower by over 0.1 eV for 29 (18%), by 1.12 eV at most, and only a higher one for 25. It found one for 1 of the 2 that had none.", "In 14 random cases with no spin in the narrower cells, VASP's r²SCAN+rVV10 gave the saddles' heights over their two ends within 0.008 eV of this program's on average (1.0% of their mean size), and 0.04 eV at worst."], "search": "The learned potential PET-MAD relaxed 112 starts, and then 64 changes to the lowest. The starts brought the free molecule down onto the layer or into a hole in it, or took its poses from the clean face, so a lower form may lie behind a barrier. Some were set aside, as it broke up (7 starts); a spectator broke up (1 start). Another learned potential relaxed the lowest again. DFT relaxed 6 of the proposed structures.", "reaction": "Si2H6(g) → Si2H6*", "its_energy_eV": {"covered": {"rev-vdW-DF2": -0.48, "r²SCAN+rVV10": -0.52, "optB88-vdW": -0.6, "RPBE": 0.74, "range": "1.34 eV, 229% of their mean size (0.12 eV without RPBE)", "signs": "differ, but only by RPBE's"}, "clean": {"rev-vdW-DF2": -0.45, "r²SCAN+rVV10": -0.6, "optB88-vdW": -0.31, "RPBE": 0.38}}, "rise_from_the_clean_face_eV": {"rev-vdW-DF2": -0.02, "r²SCAN+rVV10": 0.08, "optB88-vdW": -0.3, "RPBE": 0.36, "range": "0.66 eV, 347% of their mean size (0.38 eV without RPBE)", "signs": "differ"}, "entrance": "PET-MAD pressed the molecule through the layer onto the slab and lifted it off in several ways, and DFT relaxed only the highest point of the lowest one or two, with the height of its centre held and springs that keep its bonds from stretching far, which can raise it. A point whose layer then moved by over 0.8 Å is passed over, so the easiest way in may be lower. It lay 6.0 Å from the slab, and at 0.13 eV against the free molecule in rev-vdW-DF2. It was still 1.2 Å above the layer there, so that energy probably comes from bending the molecule or rearranging the layer, which weren't told apart. It may be a real cost of getting ready to bind, or may be the search's. The layer moved by up to 0.3 Å in that relaxation, so a point further in may lie higher.", "in_rev-vdW-DF2": {"bonded": "it lies clear of the slab", "bonded_on_the_clean_face": "Si to 2 Ni and 1 Si; H to 1 Ni (×2)", "bonds_to_the_slab_Å": "none, and the nearest contact is 2.88 Å", "own_bonds_Å": {"Si1–H2": 1.5, "Si1–H3": 1.5, "Si1–H4": 1.49, "Si1–Si5": 2.34, "Si5–H6": 1.5, "Si5–H7": 1.5, "Si5–H8": 1.5}, "bader_charge_e": -0.05, "bader_charges_e": {"Si1": 1.92, "H2": -0.65, "H3": -0.65, "H4": -0.65, "Si5": 1.92, "H6": -0.65, "H7": -0.65, "H8": -0.65}, "work_function_eV": {"the_layer_alone": 3.22, "with_it": 3.75}, "wavenumbers_cm-1": "33 48 59 63 86 159 183 373 388 427 590 607 795 873 879 891 912 915 2092 2107 2115 2133 2146 2155", "to_the_nearest_spectators_Å": ["H8–H(l) 2.29", "H6–H(l) 2.46", "Si1–H(l) 3.10"], "structure_Å": "Si1 0.00 0.00 3.33; H2 -0.99 0.11 2.22; H3 -0.75 0.18 4.62; H4 0.59 -1.37 3.34; Si5 1.67 1.64 3.21; H6 2.65 1.37 2.10; H7 2.44 1.64 4.50; H8 1.06 2.99 3.03; H(l) 1.68 5.20 3.06; H(l) 5.05 1.85 2.17; H(l) -2.02 -2.34 3.53"}, "notes": ["Some of the clean face's values are from a cell of another width.", "Si2H6* is bound differently on the clean face (Si to 2 Ni and 1 Si; H to 1 Ni (×2)), so the two faces' values are of unlike states."], "doubts": ["Some of these results are doubtful; see the notes after them."], "notes_on_the_results": {"doubts": ["In rev-vdW-DF2 2 of 6 starts of Si2H6* didn't stay as they were. The lowest of those became SiH3SiH2* + H*, 0.91 eV below the given state, which may be short-lived.", "In rev-vdW-DF2 3 of 5 starts of Si2H6* on the clean face didn't stay as they were. The lowest of those became SiH3SiH2* + H*, 0.91 eV below the given state, which may be short-lived."]}, "run_times": ["a search for a fragment's layers with the learned potential PET-MAD (240 atoms): 5,788 s on 16 vCPUs (AMD EPYC).", "anneals by molecular dynamics, and relaxations with a learned potential, and not DFT (165 atoms): 123 s on one shared H100.", "relaxations with a learned potential, and not DFT, 2 runs (165 to 173 atoms): 2 s each on one shared H100.", "rev-vdW-DF2 relaxation of a slab in our DFT code, 11 runs (165 to 173 atoms): 191 to 1,490 s each on 16 vCPUs (AMD EPYC, Intel Xeon).", "rev-vdW-DF2 single point on a slab in our DFT code, with a search for lower electronic states, 5 runs (165 atoms): 77 to 2,617 s each on 16 vCPUs (AMD EPYC, Intel Xeon).", "a search for a fragment's poses with the learned potential PET-MAD (128 atoms): 842 s on 16 vCPUs (Intel Xeon).", "a search for a fragment's poses among spectators with the learned potential PET-MAD (173 atoms): 2,491 s on 16 vCPUs (AMD EPYC).", "r²SCAN+rVV10 single point on a slab in our DFT code, with a search for lower electronic states, 4 runs (165 to 173 atoms): 327 to 898 s each on 16 vCPUs (AMD EPYC, Intel Xeon).", "optB88-vdW single point on a slab in our DFT code, with a search for lower electronic states, 4 runs (165 to 173 atoms): 173 to 311 s each on 16 vCPUs (Intel Xeon).", "RPBE single point on a slab in our DFT code, with a search for lower electronic states, 4 runs (165 to 173 atoms): 87 to 212 s each on 16 vCPUs (AMD EPYC, Intel Xeon).", "a run of our DFT code that needed more memory, 2 runs (173 atoms): 281 to 779 s each on 16 vCPUs (AMD EPYC).", "rev-vdW-DF2 single point on a slab in our DFT code, with a search for lower electronic states, 2 runs (173 atoms): 419 to 828 s each on 32 vCPUs (AMD EPYC, Intel Xeon).", "rev-vdW-DF2 force constants of an adsorbate by finite differences in our DFT code, 2 runs (173 atoms): 610 to 671 s each on 16 vCPUs (AMD EPYC).", "rev-vdW-DF2 relaxation with a molecule's height held in our DFT code, with the learned potential PET-MAD choosing the steps, 2 runs (173 atoms): 213 to 694 s each on 16 vCPUs (Intel Xeon)."]}